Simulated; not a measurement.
{"formula": "ScFe3Co8Ga4", "space_group": "R-3m", "property": "plasma frequency and Fermi velocity", "method": {"name": "r²SCAN", "program": "The DFT code and BoltzTraP2 26.3.1", "known_error": "In our tests on 28 metals, its plasma frequencies missed the measured ones by 13% in the median and were mostly too high, most of all in the magnets Fe and FeSn, at 1.7 and 2.6 times the measured."}, "notes": ["BoltzTraP2 interpolated the bands from 2475 irreducible k-points. The sums over the Fermi surface are at 300 K, without spin–orbit coupling. The plasma frequency is Drude's, unscreened. All electrons are taken to have one mean free path λ, which isn't calculated. Correlations that make electrons heavier are left out.", "These are the figures of the magnetic order that is given, and can change much with that order.", "The remaining notes are on the crystal's structure and ground state.", "r²SCAN puts the magnetic metals Cr, Fe and Co too low in energy beside many of their compounds, so one that has been made can seem unstable, most of all where that element is among its competing phases.", "r²SCAN can give a metal moments that are too large, or that the real one lacks, and can choose the wrong order."], "structure": {"cell": {"a": 4.049, "c": 39.923}, "sites": [["Sc", "3a", 0, 0, 0], ["Fe", "3b", 0, 0, 0.5], ["Fe", "6c", 0, 0, 0.2485], ["Co", "6c", 0, 0, 0.0654], ["Co", "6c", 0, 0, 0.1872], ["Co", "6c", 0, 0, 0.3095], ["Co", "6c", 0, 0, 0.4388], ["Ga", "6c", 0, 0, 0.1261], ["Ga", "6c", 0, 0, 0.3768]], "relaxed_in": "r²SCAN", "starting_structure": "a calculated one from the Materials Project"}, "values": {"plasma_frequency_eV": 4.01, "rms_fermi_velocity_1e5_m_per_s": 4.17, "resistivity_times_mean_free_path_1e-16_ohm_m2": 14.7, "lowest_plasma_frequency_eV": 3.37, "highest_plasma_frequency_eV": 4.29, "resistivity_times_mean_free_path_along_best_axis_1e-16_ohm_m2": 13.3, "resistivity_times_mean_free_path_along_worst_axis_1e-16_ohm_m2": 18.7, "spin_polarisation_of_current_percent": 85}, "ground_state": {"method": "r²SCAN", "program": "dft", "energy_above_hull_meV_per_atom": 35, "magnetic_order": "ferromagnetic"}, "notes_on_the_results": {"notes": ["The plasma frequency is 4.29 eV in the ab plane and 3.37 along c, with a root mean square of 4.01.", "The resistivity times λ is 13.3 × 10⁻¹⁶ Ω m² in the ab plane and 18.7 along c, with a harmonic mean of 14.7.", "The mean plasma frequency is 3.85 eV for the majority spin and 1.11 eV for the minority spin, which add in squares. In these sums the two spins have 0.25 and 0.17 states per eV and atom, with root-mean-square velocities of 5.21 and 1.81 × 10⁵ m/s. With one relaxation time, the current's spin polarisation is 85%, in favour of the majority spin."]}, "run_times": {"this_property": ["r²SCAN single point with band energies, 19 runs (16 atoms, 1,352 k-points, spin-polarised): from 42 s (bands at 111 k-points) to 2.1 min (bands at 320 k-points) on 16 vCPUs (AMD EPYC), summing to 25 min.", "BoltzTraP2, band interpolation and Boltzmann transport, 5 runs (16 atoms, 19 bands): from 9 s (49 irreducible k-points) to 47 s (2,475 irreducible k-points) on 4 vCPUs (Intel Xeon), summing to 93 s.", "Together these used 6.7 vCPU-hours."]}}